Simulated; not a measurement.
{"formula": "Sr2Pd2Ga3", "space_group": "C2/m", "property": "Bader charges", "method": {"name": "r²SCAN, with Bader's analysis of the density", "program": "our DFT code", "known_error": "In our tests on over 100 crystals, our DFT code's and VASP's mean charges of an element differed by 0.01 e in the median, and by about 0.3 e at most, in perchlorates, where our DFT code's match a calculation with all the electrons."}, "notes": ["Sites are numbered by element in the order of the structure's list, and are given only where an element's atoms differ by 0.05 e or more.", "A Bader charge is not an oxidation state: in a salt it's usually smaller, and in an alloy it also counts how the atoms share the space.", "Our own script averages the atoms' charges, and gives any maximum of the density on a bond between two like atoms of a non-metal or metalloid to those atoms.", "Electrons between the atoms, as in an electride, count as an atom's unless the density has a maximum there."], "values": {"mean_charges_e": {"Sr": 1.32, "Pd": -1.04, "Ga": -0.19}, "charges_of_unlike_sites_e": {"Ga1": -0.03, "Ga2": -0.27}, "mean_basin_volumes_Å3": {"Sr": 20.4, "Pd": 24.3, "Ga": 21.7}}, "structure": {"cell": {"a": 11.204, "b": 4.154, "c": 7.668, "beta": 119.97}, "sites": [["Sr", "4i", 0.365, 0, 0.2409], ["Pd", "4i", 0.3738, 0, 0.7993], ["Ga", "2a", 0, 0, 0], ["Ga", "4i", 0.1559, 0, 0.4393]], "relaxed_in": "r²SCAN", "starting_structure": "a calculated one from the Alexandria database"}, "ground_state": {"method": "r²SCAN", "program": "our DFT code", "energy_above_hull_meV_per_atom": 40, "magnetic_order": "none"}, "run_times": {"this_property": ["Our DFT code, r²SCAN single point with Bader charges (7 atoms, 672 k-points): 14 s on 16 vCPUs (AMD EPYC)."]}}